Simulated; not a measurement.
{"formula": "Ba2TiNbS6", "space_group": "R-3m", "property": "electric field gradients and quadrupole couplings", "method": {"name": "r²SCAN", "program": "dft", "known_error": "In our tests on 74 crystals, 83 quadrupole couplings of various elements lay typically 10% from the measured ones, and within 25% four times in five, though small ones can be far off."}, "notes": ["The gradients are for atoms at rest. Vzz is the tensor's principal value of largest size. A coupling is the size of eQVzz/h, for the isotope's tabulated quadrupole moment Q (Stone, IAEA, INDC(NDS)-0833, 2021). A site's number counts its element's sites in the structure's order."], "caution": "Some of these results are doubtful; see the notes after them.", "values": {"sites": {"Ba1": {"Vzz_1e21_V_per_m2": 1.92, "asymmetry": 0.0, "isotope": "137Ba", "quadrupole_coupling_size_MHz": 11.0, "highest_NQR_line_MHz": 5.48}, "Ba2": {"Vzz_1e21_V_per_m2": 0.92, "asymmetry": 0.0, "isotope": "137Ba", "quadrupole_coupling_size_MHz": 5.27, "highest_NQR_line_MHz": 2.63}, "Ti": {"Vzz_1e21_V_per_m2": -3.49, "asymmetry": 0.0, "isotope": "49Ti", "quadrupole_coupling_size_MHz": 20.8, "highest_NQR_line_MHz": 4.47}, "Nb1": {"Vzz_1e21_V_per_m2": -0.34, "asymmetry": 0.0, "Vzz_axis": "along c", "isotope": "93Nb", "quadrupole_coupling_size_MHz": 2.6, "highest_NQR_line_MHz": 0.434}, "Nb2": {"Vzz_1e21_V_per_m2": -14.4, "asymmetry": 0.0, "Vzz_axis": "along c", "isotope": "93Nb", "quadrupole_coupling_size_MHz": 112, "highest_NQR_line_MHz": 18.6}, "S1": {"Vzz_1e21_V_per_m2": 0.88, "asymmetry": 0.87, "isotope": "33S", "quadrupole_coupling_size_MHz": 1.48, "highest_NQR_line_MHz": 0.829}, "S2": {"Vzz_1e21_V_per_m2": 3.3, "asymmetry": 0.02, "isotope": "33S", "quadrupole_coupling_size_MHz": 5.54, "highest_NQR_line_MHz": 2.77}}}, "structure": {"cell": {"a": 6.875, "c": 34.123}, "sites": [["Ba", "6c", 0, 0, 0.1226], ["Ba", "6c", 0, 0, 0.2938], ["Ti", "6c", 0, 0, 0.4187], ["Nb", "3a", 0, 0, 0], ["Nb", "3b", 0, 0, 0.5], ["S", "18h", 0.1656, 0.8344, 0.2095], ["S", "18h", 0.1661, 0.8339, 0.6256]], "relaxed_in": "r²SCAN", "starting_structure": "a calculated one from the Alexandria database"}, "ground_state": {"method": "r²SCAN", "program": "dft", "energy_above_hull_meV_per_atom": 27, "magnetic_order": "none"}, "notes_on_the_results": {"notes": ["By Löwdin's projections, Nb1's d orbitals hold 3.80 electrons, and dxy + dx²−y² − (dxz + dyz)/2 − dz² is 0.00, with z along the axis of Vzz; Nb2's d orbitals hold 3.91 electrons, and dxy + dx²−y² − (dxz + dyz)/2 − dz² is −0.56, with z along the axis of Vzz. These counts move charge from anions to cations, so they compare only between sites with like neighbours, and to about 0.03 electron. A positive imbalance makes Vzz more positive, but uneven p orbitals, which aren't counted, often outweigh it.", "Where the asymmetry is near 1, Vzz's sign and axis say little.", "The remaining notes are on the crystal's structure and ground state.", "Another structure of this formula, one from our own calculations in space group P-3m1, lies 27 meV per atom below the crystal.", "In r²SCAN, a gap as narrow as this crystal's is often half the real one, or less."]}, "run_times": {"this_property": ["r²SCAN single point with electric field gradients (20 atoms, 108 k-points): 56 s on 4 vCPUs (Intel Xeon).", "r²SCAN single point (20 atoms, 108 k-points): 28 s on 4 vCPUs (AMD EPYC).", "Together these used 5.6 vCPU-minutes."]}}